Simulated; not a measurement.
{"property": "binding of a point defect to a dislocation", "host": "AlP", "host_structure": "zinc-blende", "dislocation": "30° Shockley partial", "burgers_vector": "1/6⟨112⟩, 2.24 Å long", "line": "⟨110⟩", "glide_plane": "{111}", "core": "Al core", "form": "glide set, with its core atoms paired along the line", "defect": "Bi in place of P", "series": ["Substitutes for P, and its vacancy, at the 30° Shockley partial (Al core) in AlP, by defect", "Bi in place of P at the dislocations of AlP, by dislocation"], "definition": "The defect's energy in the perfect crystal less that at its best place found at the core, each over the same cell without it, so that a positive value means attraction. The defect is defined by the atoms added and removed, and may take any shape. The main value has the Fermi level 55% of the way up each method's own gap, which is about as near to the middle as the clean cores stay neutral in HSE06, and on each side the charge that HSE06 makes stable there, among those found. The cores' own bands keep their filling.", "cell": "A periodic cell of 576 atoms, 15.5 Å long along the line, has two straight dislocations of opposite sign, joined by a ribbon of intrinsic stacking fault. Each lies 19 Å from the nearest other, and the cell was strained to cancel its mean stress, except along the line. The two cores are chemically unlike, and can carry opposite charges, which shifts each one's electrostatic potential. One dislocation takes the defect.", "method": "Plane-wave PAW DFT in our DFT code, at 0 K, with no vibrations or spin–orbit coupling. Every run has a cutoff of 330 eV (the middle of its fade, and below the program's default for many elements) and Gaussian smearing of 0.01 eV. r²SCAN relaxed the structures, at its own lattice. The values in HSE06 and a dielectric-dependent r²SCAN hybrid (13.6% exact exchange, which is 1/ε∞ in r²SCAN) are single points on those. Each supercell's energy follows our DFT code's search for lower electronic states, magnetic ones included. The reference is a perfect supercell of 576 atoms with the same length along the line. Forces are under 0.02 eV/Å, at the k-point (¼, ¼, ¼). Charged cells have Kumagai and Oba's correction, with r²SCAN's static permittivity (a mean of 9.5), and the two cells are aligned by the potential at the atoms farthest from the cores. A charge counts only where our own test finds its carriers bound to the defect, and not spread through the cell or along a core. A carrier that only a hybrid's own relaxation would trap is missed.", "search": "At the core the learned potential PET-MAD made 68 relaxations, from unlike sites and from random leaps. At each charge of the main search another learned potential relaxed 48 starts. DFT relaxed 28 structures: the lowest of those and some sites picked for their strain or bonding, and at other charges its own lowest and some with a bond opened. The perfect crystal was searched likewise, with 5 in DFT.", "known_errors": "This kind of calculation missed its small check against measurements. In Si, r²SCAN binds neutral O 44% and neutral B 90% more strongly than measured, and neutral Au 53% more weakly, though measurements average over sites. A weaker check of sites, mostly against images of nitride alloys, passed with 9 of 10: in eight cases in GaN, AlN and diamond (four from one experiment) r²SCAN puts the solute on the observed side of the core, as its size alone would, and in GaN it picks the dislocation that gathers more Al, but not the one that gathers more Mg. Binding energies in other hosts, and the charge levels, are unchecked. In 15 repeats, a cell with 1.8 times the atoms changed r²SCAN's binding by 0.025 eV (3%) on average, and by up to 0.08 eV (20%) for a charged dopant in GaAs. In 5, a longer line changed it by 0.016 eV (1%) on average. In 29 random cases, two searches from different seeds, one twice as wide and neither with exchanges of atoms, gave main values within 0.05 eV in 25. For a vacancy and an interstitial in SiC they differed by 0.6 and 0.7 eV (19 and 66%). In 6 cases the energy at some charge differed by over 0.1 eV, so the other charges and the levels are less sure. On 67 bindings in 14 semiconductors, r²SCAN in VASP differed by 0.024 eV (2%) on average, and at most by 0.18 eV (43%), for Cu in InP. That leaves out five in which VASP ended in another spin state, and those in which it gave no value. In 58 tests of r²SCAN, PBEsol and RPBE on small cells, these settings gave forces within 0.5% of those at 600 eV with the default cores.", "doubts": ["A charged defect's binding here includes the electrostatic potential of a charged line, which depends on the distance to the other core, and in a real crystal on its screening.", "Some of these results are doubtful; see the notes after them."], "charge": {"at_the_core": 2, "in_the_perfect_crystal": 0}, "binding_energy_eV": {"r²SCAN": 0.5, "HSE06": 0.6, "dielectric-dependent r²SCAN hybrid": 0.53}, "agreement": "All find attraction. They span 0.10 eV, or 18% of their mean size.", "by_charge": {"+3": {"r²SCAN at the core": "5 Al at 2.65–3.11 Å, 1.0 μB, but not stable while the clean core is neutral, so the core itself may hold these carriers", "r²SCAN in the perfect crystal": "not calculated"}, "+2": {"r²SCAN at the core": "5 Al at 2.68–3.06 Å, 0.0 μB", "r²SCAN in the perfect crystal": "leaves holes in a band"}, "+1": {"r²SCAN at the core": "4 Al at 2.62–2.69 Å, 1.0 μB", "r²SCAN in the perfect crystal": "4 Al at 2.64–2.74 Å, 1.0 μB", "binding_eV": {"r²SCAN": 1.53, "HSE06": 1.6}}, "0": {"r²SCAN at the core": "4 Al at 2.62–2.70 Å, 0.0 μB", "r²SCAN in the perfect crystal": "4 Al at 2.62 Å, 0.0 μB", "binding_eV": {"r²SCAN": 0.49, "HSE06": 0.48}}, "−2": {"r²SCAN at the core": "changes the other dislocation's bonds, probably by passing carriers to it", "r²SCAN in the perfect crystal": "leaves electrons in a band"}}, "charge_levels": {"about": "Transitions between the charges that count, in eV above the perfect crystal's valence edge, so with no shallow, hydrogen-like ones. HSE06 has only the charges that r²SCAN makes stable, or nearly so, in or near its gap, at the core or in the crystal. The core's are given only within the window in which the clean core stays neutral, as judged by the clean array's bands and by opening a bond to trap two carriers. Here it's narrowed by a deeper trap, which separate runs found by relaxing a guest's charged form without the guest.", "r²SCAN": {"crystal's_gap": 1.92, "in_the_perfect_crystal": {"+1/0": 0.01}, "window": [1.04, 1.85], "at_the_core": "none found", "binding_eV_with_the_Fermi_level_at_the_window's_ends": [0.54, 0.49]}, "HSE06": {"crystal's_gap": 2.28, "in_the_perfect_crystal": {"+1/0": 0.13}, "window": [1.26, 2.28], "at_the_core": {"+2/0": 1.31}, "binding_eV_with_the_Fermi_level_at_the_window's_ends": [0.59, 0.48]}}, "by_place": {"about": "r²SCAN's binding at each unlike place that it relaxed, with the charge 0 there and in the perfect crystal. It leaves out 1 where the defect didn't hold that charge or the other dislocation changed, which may be lower.", "columns": ["x from the core's middle (Å)", "y", "the clean site's volume (% over the crystal's)", "nearest atoms", "binding (eV)"], "rows": [[-0.4, -3.5, 4.2, "4 Al at 2.62–2.70 Å", 0.49], [-0.4, -3.5, 4.9, "4 Al at 2.62–2.69 Å", 0.45], [1.9, -0.4, 8.0, "4 Al at 2.63–2.70 Å", 0.36], [-1.7, -0.4, 7.1, "4 Al at 2.62–2.69 Å", 0.27], [8.5, -10.0, 0.0, "4 Al at 2.62 Å", 0.01, "between the dislocations"], [-1.0, 5.9, -2.1, "4 Al at 2.60–2.61 Å", -0.22]]}, "structures_in_r²SCAN": {"about": "Of the main states. Atoms are given in Å from the guest, with z along the line, and at the core y normal to {111}. The crystal's nearest neighbours are 2.37 Å apart. A Löwdin charge depends on its basis, and suits only a comparison of the two places.", "clean_core": {"period_ang": 7.75, "in_7.75_ang_of_line": {"rings_of_3_4_5_or_7_atoms": {"5": 3}, "atoms_without_their_four_usual_neighbours": {"Al bonded to 1 Al and 3 P": 2}}, "shortest_and_longest_bonds_ang": {"Al–P": [2.32, 2.46], "Al–Al": [2.59, 2.59]}, "least_and_greatest_bond_angle_deg": [87, 127]}, "at_the_core": {"ang_from_the_core's_middle": 1.7, "side": "level with its middle", "clean_site's_Voronoi_volume_percent_over_the_crystal's": 8.0, "clean_site's_neighbours": {"Al": 4}, "electron's_potential_energy_at_the_clean_site_over_the_far_atoms'_eV": 0.19, "nearest_atoms": "5 Al at 2.68–3.06 Å", "ang_off_its_site": 0.48, "host_atoms_that_moved_over_0.3_bonds": 1, "Lowdin_charge_e": -0.09, "moment_added_to_the_cell_muB": 0.0, "charge_correction_eV": 0.32, "atoms": ["Bi 0.00 0.00 0.00", "Al 1.71 0.81 -1.90", "Al 0.08 -2.68 -0.15", "Al -1.91 1.12 1.57", "Al 1.56 0.81 2.27", "Al -1.39 0.87 -2.58", "P 0.41 -0.08 -3.74", "P -1.63 3.32 0.83", "P 1.76 3.13 -1.40", "P 1.27 -3.27 1.84", "P -3.80 -0.14 1.14", "P -2.21 -3.29 -0.43", "Al 0.63 3.94 0.58", "P 1.29 -3.32 -2.06", "P 0.47 -0.10 4.15", "P 3.82 -0.13 -1.75"]}, "in_the_perfect_crystal": {"nearest_atoms": "4 Al at 2.62 Å", "ang_off_its_site": 0.0, "host_atoms_that_moved_over_0.3_bonds": 0, "Lowdin_charge_e": -0.09, "moment_added_to_the_cell_muB": 0.0, "relaxation_volume_from_the_cell's_pressure_ang3": 17.7, "atoms": ["Bi 0.00 0.00 0.00", "Al -1.24 0.88 2.13", "Al -1.24 0.88 -2.13", "Al 2.47 0.88 0.00", "Al 0.00 -2.62 0.00", "P 0.00 0.00 -3.93", "P 0.00 0.00 3.93", "P 2.28 3.23 0.00", "P 3.42 0.00 -1.97", "P 1.14 -3.22 -1.97", "P 3.42 0.00 1.97", "P 1.14 -3.22 1.97", "P -2.28 -3.22 0.00", "P -3.42 0.00 -1.97", "P -3.42 0.00 1.97", "P -1.14 3.23 -1.97", "P -1.14 3.23 1.97"]}}, "notes_on_the_results": {"doubts": ["Atoms over two bonds from the defect moved by up to 0.7 Å, so the core has shifted or been rebuilt, and the value holds for one defect in each 15 Å of line.", "In HSE06 the clean cell would itself take up charge at that Fermi level, so the neutral line isn't the true reference there."]}, "run_times": ["r²SCAN relaxation of the host alone in the dipole's cell, with a search for lower electronic states, in our DFT code (576 atoms): 26 s on one H100.", "a search of a defect's sites and shapes, with the learned potential PET-MAD, 2 runs (576 atoms): 261 to 342 s each on 16 vCPUs (AMD EPYC 9755).", "r²SCAN relaxation of the defect in the dipole's cell, with a search for lower electronic states, in our DFT code, 28 runs (576 atoms): 26 to 60 s each on one H100.", "relaxations with a learned potential, and not DFT, 9 runs (576 atoms): 2 to 10 s each on one shared H100.", "r²SCAN relaxation of the host after the guest has left, in the dipole's cell, with a search for lower electronic states, in our DFT code, 4 runs (576 atoms): 26 to 39 s each on one H100.", "HSE06 single point of the defect in the dipole's cell, with a search for lower electronic states, in our DFT code, 4 runs (576 atoms): 46 to 48 s each on one H100.", "HSE06 single point of the host alone in the dipole's cell, with a search for lower electronic states, in our DFT code (576 atoms): 45 s on one H100.", "r²SCAN relaxation of carriers that the clean core traps, in the dipole's cell, with a search for lower electronic states, in our DFT code, 2 runs (576 atoms): 24 to 43 s each on one H100.", "HSE06 single point of carriers that the clean core traps, in the dipole's cell, with a search for lower electronic states, in our DFT code (576 atoms): 45 s on one H100.", "dielectric-dependent r²SCAN hybrid single point of the defect in the dipole's cell, with a search for lower electronic states, in our DFT code (576 atoms): 66 s on one H100.", "dielectric-dependent r²SCAN hybrid single point of the host alone in the dipole's cell, with a search for lower electronic states, in our DFT code (576 atoms): 65 s on one H100.", "r²SCAN relaxation of the host alone in the perfect supercell, with a search for lower electronic states, in our DFT code (576 atoms): 24 s on one H100.", "r²SCAN relaxation of the defect in the perfect supercell, with a search for lower electronic states, in our DFT code, 5 runs (576 atoms): 25 to 123 s each on one H100.", "HSE06 single point of the defect in the perfect supercell, with a search for lower electronic states, in our DFT code, 2 runs (576 atoms): 47 to 53 s each on one H100.", "HSE06 single point of the host alone in the perfect supercell, with a search for lower electronic states, in our DFT code (576 atoms): 44 s on one H100.", "dielectric-dependent r²SCAN hybrid single point of the defect in the perfect supercell, with a search for lower electronic states, in our DFT code (576 atoms): 68 s on one H100.", "dielectric-dependent r²SCAN hybrid single point of the host alone in the perfect supercell, with a search for lower electronic states, in our DFT code (576 atoms): 68 s on one H100."]}